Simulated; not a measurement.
{"formula": "Sc6RuSb2", "space_group": "P-62m", "property": "plasma frequency and Fermi velocity", "method": {"name": "r²SCAN", "program": "The DFT code and BoltzTraP2 26.3.1", "known_error": "In our tests on 28 metals, its plasma frequencies missed the measured ones by 13% in the median and were mostly too high, most of all in the magnets Fe and FeSn, at 1.7 and 2.6 times the measured."}, "notes": ["BoltzTraP2 interpolated the bands from 225 irreducible k-points. The sums over the Fermi surface are at 300 K, without spin–orbit coupling. The plasma frequency is Drude's, unscreened. All electrons are taken to have one mean free path λ, which isn't calculated. Correlations that make electrons heavier are left out.", "These are the figures of the magnetic order that is given, and can change much with that order."], "caution": "The crystal's structure or ground state is in some doubt; see the notes after the results.", "values": {"plasma_frequency_eV": 1.71, "rms_fermi_velocity_1e5_m_per_s": 1.77, "resistivity_times_mean_free_path_1e-16_ohm_m2": 33.7, "lowest_plasma_frequency_eV": 1.6, "highest_plasma_frequency_eV": 1.9, "resistivity_times_mean_free_path_along_best_axis_1e-16_ohm_m2": 26.6, "resistivity_times_mean_free_path_along_worst_axis_1e-16_ohm_m2": 38.9, "spin_polarisation_of_current_percent": 19}, "structure": {"cell": {"a": 7.653, "c": 3.955}, "sites": [["Sc", "3f", 0.3926, 0, 0], ["Sc", "3g", 0.7641, 0, 0.5], ["Ru", "1a", 0, 0, 0], ["Sb", "2d", "1/3", "2/3", 0.5]], "relaxed_in": "r²SCAN", "starting_structure": "a calculated one from the Open Quantum Materials Database"}, "ground_state": {"method": "r²SCAN", "program": "dft", "energy_above_hull_meV_per_atom": 12, "magnetic_order": "ferrimagnetic", "kind_of_order_is_decided_in_this_method": false}, "notes_on_the_results": {"notes": ["The plasma frequency is 1.60 eV in the ab plane and 1.90 along c, with a root mean square of 1.71.", "The resistivity times λ is 38.9 × 10⁻¹⁶ Ω m² in the ab plane and 26.6 along c, with a harmonic mean of 33.7.", "The mean plasma frequency is 1.32 eV for the majority spin and 1.08 eV for the minority spin, which add in squares. In these sums the two spins have 0.52 and 0.27 states per eV and atom, with root-mean-square velocities of 1.69 and 1.93 × 10⁵ m/s. With one relaxation time, the current's spin polarisation is 19%, in favour of the majority spin.", "The remaining notes are on the crystal's structure and ground state.", "The magnetic order is undecided, since the lowest states are too close to rank with confidence. DFT often gives a metal weak moments that the real one lacks, so this one's may not be real."]}, "run_times": {"this_property": ["r²SCAN single point with band energies, 3 runs (9 atoms, 624 k-points, spin-polarised): from 81 s (bands at 225 k-points) to 1.7 min (bands at 320 k-points) on 16 vCPUs (AMD EPYC), summing to 4.4 min.", "BoltzTraP2, band interpolation and Boltzmann transport, 2 runs (9 atoms, 15 bands): 7 s (91 irreducible k-points) and 7 s (225 irreducible k-points) on 4 vCPUs (AMD EPYC).", "Together these used 71 vCPU-minutes."]}}